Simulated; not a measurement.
{"material": "amorphous Al₅₆Si₃₄Ge₁₀ oxide", "family": "silicate glasses and oxynitrides", "design": {"base": "Al", "second": "Ge", "second_percent": 10, "third": "Si", "third_percent": 34, "fourth": null, "fourth_percent": 0, "nitrogen": 0}, "nominal_atomic_percent": {"Al": 20.59, "Ge": 3.68, "O": 63.24, "Si": 12.5}, "method": "One cell of this glass, which learned potentials quenched from the melt and DFT then relaxed. One cell's values scatter about the glass's. Springs kept the hot anions from pairing. So fast a quench leaves more disorder than a real glass has, and the composition may really crystallise or unmix. VASP then calculated the cells in r²SCAN+rVV10 at one k-point, without spin. A cell counts as relaxed if no force is over 0.15 eV/Å. A learned potential proposes how the ions follow a strain or a field, and directions in which it slides are pinned. That can leave one cell's modulus a fifth too high. The moduli are Voigt's averages, an upper bound. Neighbours are counted within 1.32 times the cation's usual distance to its three nearest anions, and their means are over the cations. The mean bond length averages each kind of bond's median. The formation energy is from the elements' crystals and molecules, whose runs had their own cutoff and k-meshes, with no correction. The electrons' responses are plain r²SCAN's. The spectrum is of independent electrons on a finer mesh, with the empty bands raised by HSE06's shift. Tauc's line is fitted where α is 30,000 to 200,000 per cm, and no gap is given where it ends well below the cells' lowest transitions. The index is at 633 nm, from ε∞ in a finite field, with that spectrum's dispersion.", "check_against_measurements": {"summary": "Against measurements on dense films and bulk glasses of oxides and oxynitrides, this method's mean error, and its root-mean-square error in a change, were: density 1% low and 5% (45 cases); Young's modulus 18% low and 21% (29 cases); index 1% high and 3% (34 cases); dielectric constant κ 3% low and 37% (76 cases); Tauc gap 13% low and 23% (31 cases, and 1 with no value). Over amorphous materials of all sorts, they were 1% high and 2% for 50 bond lengths, and 1% high and 13% for 53 coordination numbers. No formation energy or thermal conductivity was compared.", "properties": {"density": {"bar": "met", "least_change_taken_as_resolved": "12%"}, "Young's modulus": {"bar": "missed, with an error in a change of 21% (23% among films), against a bar of 11% and 64% for predicting no change", "least_change_taken_as_resolved": "26%"}, "refractive index": {"bar": "missed, with an error in a change of 4.1% among films, against a bar of 3.5% and 19% for predicting no change", "least_change_taken_as_resolved": "7%"}, "dielectric constant κ": {"bar": "missed, with an error in a change of 37% (45% among films), against a bar of 15% and 90% for predicting no change", "least_change_taken_as_resolved": "45%"}, "Tauc gap": {"bar": "missed, with an error in a change of 23%, against a bar of 9% and 39% for predicting no change", "least_change_taken_as_resolved": "26%"}, "mean bond length": {"bar": "missed, with an error in a change of 2.7% among films, against a bar of 2% and 22% for predicting no change", "least_change_taken_as_resolved": "4%"}, "mean coordination number": {"bar": "missed, with an error in a change of 13% (15% among films), against a bar of 10% and 69% for predicting no change", "least_change_taken_as_resolved": "17%"}}}, "atoms_in_the_cell": {"Al": 20, "Ge": 4, "O": 62, "Si": 12}, "density_g_per_cm3": 2.815, "youngs_modulus_gpa": 92.536, "mean_coordination": 4.306, "mean_bond_length_angstrom": 1.748, "formation_energy_ev_per_atom": -2.903, "static_dielectric_constant": 6.233, "refractive_index": 1.576, "tauc_gap_ev": 5.627, "bulk_modulus_gpa": 52.117, "shear_modulus_gpa": 38.426, "electronic_dielectric_constant": 2.449, "hse06_gap_between_levels_at_gamma_ev": 5.231, "failures": [], "structure_from_the_learned_potential": {"cubic_cell_side_angstrom": 10.859, "positions_angstrom": {"Al": [[6.437, 10.636, 3.334], [7.682, 5.814, 4.211], [3.583, 0.868, 2.692], [8.385, 4.117, 0.496], [4.567, 4.253, 8.084], [1.027, 7.677, 0.601], [6.075, 2.695, 3.729], [7.964, 10.183, 0.513], [9.035, 1.342, 9.982], [5.4, 0.132, 0.303], [4.22, 9.766, 7.108], [9.624, 6.377, 6.836], [6.788, 10.349, 8.252], [5.433, 4.614, 5.259], [1.602, 10.283, 9.293], [0.081, 5.205, 9.522], [2.994, 9.475, 1.165], [8.729, 2.197, 7.343], [3.453, 6.387, 2.094], [6.686, 6.331, 1.315]], "Ge": [[2.646, 8.88, 4.316], [5.006, 1.727, 6.606], [4.316, 8.549, 9.393], [9.629, 9.359, 8.475]], "O": [[3.313, 1.59, 6.201], [9.515, 8.144, 3.906], [9.219, 10.427, 9.899], [2.724, 2.334, 2.642], [6.281, 4.26, 9.161], [3.534, 7.066, 9.033], [3.764, 0.264, 1.04], [9.28, 5.428, 10.37], [6.514, 10.517, 1.584], [3.717, 4.126, 6.505], [5.461, 8.819, 8.077], [4.496, 9.021, 0.165], [5.668, 1.78, 10.565], [10.349, 10.306, 5.141], [5.523, 0.1, 6.99], [10.681, 5.602, 7.902], [0.563, 3.588, 9.837], [8.812, 0.95, 0.873], [8.225, 3.832, 7.407], [3.235, 9.833, 8.613], [5.125, 1.046, 3.548], [6.021, 2.655, 5.6], [10.038, 1.863, 8.555], [10.516, 7.257, 1.54], [1.377, 6.257, 10.325], [3.338, 9.525, 5.726], [7.947, 6.291, 8.231], [8.041, 2.852, 10.136], [2.785, 10.063, 2.991], [7.81, 10.689, 4.367], [6.893, 4.68, 1.068], [2.548, 5.094, 2.794], [6.851, 4.303, 4.126], [1.365, 2.886, 7.366], [0.411, 9.728, 8.189], [8.013, 6.647, 2.603], [5.281, 6.892, 2.272], [9.8, 1.254, 3.32], [3.844, 5.812, 0.488], [7.346, 2.011, 2.766], [8.202, 9.655, 7.549], [1.924, 3.467, 4.806], [5.842, 5.129, 6.972], [1.549, 1.141, 9.431], [9.087, 1.61, 5.832], [9.413, 3.34, 1.637], [5.998, 6.516, 4.756], [8.635, 8.983, 1.521], [3.636, 7.436, 3.952], [5.706, 9.095, 3.84], [10.07, 8.035, 6.514], [7.412, 1.383, 8.403], [1.581, 9.332, 10.829], [7.218, 7.144, 10.694], [3.234, 4.558, 9.121], [1.093, 8.256, 4.627], [5.099, 2.51, 8.193], [8.768, 5.827, 5.492], [6.638, 10.251, 10.015], [9.579, 7.847, 9.45], [4.479, 3.795, 3.913], [2.459, 7.795, 1.648]], "Si": [[2.864, 3.691, 3.468], [9.243, 7.802, 2.362], [8.448, 6.75, 9.768], [6.488, 2.524, 9.429], [0.779, 2.389, 8.806], [7.171, 4.885, 7.879], [10.455, 8.707, 5.093], [9.217, 0.527, 4.67], [5.279, 7.593, 3.785], [8.854, 1.95, 2.213], [2.495, 3.046, 6.236], [3.012, 5.848, 10.016]]}}, "structure_relaxed_by_dft": {"cubic_cell_side_angstrom": 10.84, "positions_angstrom": {"Al": [[6.425, 10.638, 3.327], [7.662, 5.802, 4.206], [3.554, 0.861, 2.693], [8.371, 4.119, 0.505], [4.565, 4.259, 8.068], [1.031, 7.665, 0.599], [6.053, 2.699, 3.713], [7.949, 10.164, 0.502], [8.998, 1.339, 9.947], [5.389, 0.14, 0.308], [4.235, 9.716, 7.113], [9.597, 6.35, 6.839], [6.786, 10.335, 8.23], [5.404, 4.607, 5.245], [1.625, 10.262, 9.271], [0.085, 5.198, 9.524], [2.988, 9.458, 1.168], [8.722, 2.189, 7.328], [3.451, 6.383, 2.095], [6.661, 6.322, 1.305]], "Ge": [[2.639, 8.853, 4.32], [4.985, 1.723, 6.584], [4.365, 8.504, 9.4], [9.624, 9.343, 8.438]], "O": [[3.287, 1.601, 6.181], [9.509, 8.13, 3.896], [9.186, 10.407, 9.866], [2.687, 2.322, 2.639], [6.265, 4.274, 9.139], [3.568, 7.032, 9.005], [3.755, 0.266, 1.042], [9.26, 5.426, 10.36], [6.511, 10.512, 1.581], [3.718, 4.124, 6.486], [5.493, 8.782, 8.063], [4.501, 8.989, 0.194], [5.644, 1.783, 10.542], [10.346, 10.279, 5.144], [5.509, 0.101, 6.996], [10.666, 5.588, 7.902], [0.553, 3.578, 9.841], [8.794, 0.953, 0.861], [8.212, 3.818, 7.399], [3.259, 9.788, 8.619], [5.099, 1.055, 3.545], [6.003, 2.657, 5.577], [10.025, 1.858, 8.541], [10.499, 7.23, 1.533], [1.385, 6.249, 10.305], [3.361, 9.493, 5.722], [7.951, 6.288, 8.203], [8.023, 2.861, 10.124], [2.772, 10.04, 2.993], [7.799, 10.645, 4.364], [6.868, 4.673, 1.053], [2.521, 5.09, 2.758], [6.82, 4.304, 4.1], [1.347, 2.909, 7.356], [0.431, 9.716, 8.165], [7.994, 6.625, 2.594], [5.274, 6.883, 2.273], [9.787, 1.223, 3.306], [3.858, 5.818, 0.487], [7.33, 1.989, 2.78], [8.201, 9.665, 7.502], [1.897, 3.49, 4.794], [5.835, 5.13, 6.947], [1.58, 1.141, 9.39], [9.077, 1.608, 5.815], [9.382, 3.348, 1.662], [5.991, 6.513, 4.752], [8.606, 8.949, 1.503], [3.627, 7.406, 3.948], [5.673, 9.101, 3.815], [10.036, 8.013, 6.528], [7.416, 1.382, 8.4], [1.581, 9.311, 10.804], [7.169, 7.129, 10.65], [3.223, 4.531, 9.106], [1.095, 8.21, 4.661], [5.106, 2.52, 8.167], [8.743, 5.815, 5.49], [6.61, 10.236, 9.99], [9.563, 7.843, 9.443], [4.448, 3.795, 3.897], [2.453, 7.786, 1.655]], "Si": [[2.831, 3.693, 3.447], [9.225, 7.778, 2.355], [8.431, 6.747, 9.752], [6.473, 2.533, 9.411], [0.782, 2.387, 8.797], [7.163, 4.886, 7.852], [10.434, 8.677, 5.103], [9.206, 0.51, 4.665], [5.271, 7.59, 3.781], [8.838, 1.94, 2.211], [2.472, 3.06, 6.22], [3.017, 5.83, 9.997]]}}, "run_times": ["melt and quench on the learned potential PET-MAD-S 1.6 (with VASP's single points, to correct its pressure), 6 runs (98 to 103 atoms): 8,351 to 9,295 s each on 4 vCPUs (AMD EPYC).", "r²SCAN+rVV10 relaxation in VASP, 6 runs (98 to 103 atoms): 321 to 1,082 s each on 16 vCPUs (AMD EPYC, Intel Xeon).", "r²SCAN response to a field in VASP, 4 runs (98 atoms): 865 to 1,101 s each on 16 vCPUs (AMD EPYC, Intel Xeon).", "r²SCAN+rVV10 force constants in VASP, 4 runs (98 atoms): 638 to 1,530 s each on 16 vCPUs (AMD EPYC, Intel Xeon).", "r²SCAN+rVV10 elastic constants in VASP, 6 runs (98 to 103 atoms): 1,384 to 1,999 s each on 16 vCPUs (AMD EPYC, Intel Xeon).", "HSE06 levels in VASP, 4 runs (98 atoms): 103 to 191 s each on 16 vCPUs (AMD EPYC, Intel Xeon).", "r²SCAN optical spectrum in VASP, 4 runs (98 atoms): 522 to 730 s each on 16 vCPUs (AMD EPYC)."]}